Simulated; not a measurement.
{"formula": "Ag6SiO4(SeO4)", "space_group": "I4_1/amd", "property": "point defect", "of": {"defect": "F on O's site", "site": ["O", "16h", 0, 0.0577, 0.8231]}, "method": {"name": "HSE06 supercell at one k-point, with the atoms held where r²SCAN left them after a search in PBEsol, and corrected for its size", "program": "VASP 6.6.1, with our DFT code for the band gap and the permittivities, and pydefect 0.10.1 for the correction", "known_error": "Twenty donors' levels were 0.13 eV from measured ones on average, but the eight deeper than 0.1 eV were 0.3 off and the worst 1.2; those tests had no host whose gap r²SCAN closes."}, "notes": ["Only the nearest neighbours are listed, so longer bonds may be left out.", "The remaining notes are on the crystal's structure and ground state.", "r²SCAN puts Cu's and Ag's filled d levels too high, so such a compound's gap is typically 0.8 to 1.5 eV too narrow, and can close."], "caution": "Some of these results are doubtful; see the notes after them.", "values": {"host_band_gap_eV": 0.81, "stable_charges": [1, 0], "further_charges_may_be_stable": true, "transition_levels": [{"charges": "+1/0", "above_valence_band_eV": null, "below_conduction_band_eV": null}]}, "structure": {"origin_choice": 2, "cell": {"a": 7.024, "c": 18.122}, "sites": [["Ag", "8e", 0, 0.25, 0.111], ["Ag", "16f", 0.2022, 0, 0], ["Si", "4a", 0, 0.75, 0.125], ["Se", "4b", 0, 0.25, 0.375], ["O", "16h", 0, 0.057, 0.4268], ["O", "16h", 0, 0.0577, 0.8231]], "relaxed_in": "r²SCAN", "starting_structure": "a guess, made by putting other elements into another crystal's structure, and relaxing or resizing it with learned potentials"}, "ground_state": {"method": "r²SCAN", "program": "our DFT code", "energy_above_hull_meV_per_atom": 0, "magnetic_order": "none"}, "notes_on_the_results": {"notes": ["Charges from +1 to −1 were calculated, in a supercell of 64 atoms whose images lie 9.9 Å apart. There, at one mean-value k-point, away from Γ, VASP relaxed ten defect structures with PBEsol, and then, with r²SCAN, the best at each charge that the defect held. A relaxation stops, often at its first step in the second functional, once it is predicted to gain under 4 meV more in the first or 8 meV in the second, and that gain is counted. One that runs out of steps may have up to 50 meV left. The size correction (after Kumagai and Oba) uses a static permittivity of 8.2 to 9.0 by axis, from our DFT code's perturbation theory with r²SCAN. That functional gives this crystal next to no gap, so the permittivity is a rough one, from a coarse k-mesh that avoids the points of high symmetry. Of two sites it is on the one that is lowest at a charge of +1, by 0.60 eV in PBEsol. Its other charges were started only there, and on another site its levels may differ.", "VASP then ran HSE06 on two of the defect's structures and on the perfect cell, with the atoms held. Those are the states that were stable in r²SCAN or might become so, and the hybrid hasn't tested any other charge. The valence-band top is the perfect cell's highest level, moved by r²SCAN's step from its k-point to the true top, and the gap of 0.8 eV is HSE06's by our DFT code.", "As the Fermi level rises through the gap, the defect's charge goes from +1 to 0. (+1/0) isn't settled: at a charge of 0, not every starting structure settled in the search for a distortion that traps its electron. It isn't known whether the defect can turn negative.", "Counting from the valence-band top, the study from r²SCAN's energies, in the same gap, has (+1/0) not settled.", "At a charge of +1, it has 1 Si at 1.66 Å, where O had 1 Si at 1.65 Å and 2 Ag at 2.20 Å (of which 2 Ag are now 2.52 Å away).", "In HSE06 some of the charge is in a band at a charge of 0, so that state is left out.", "These further numbers aren't settled. A state at a charge of 0 isn't counted, since some of the charge is in a band. If it is counted, then by HSE06's own states, at +1 and 0, (+1/0) lies 0.11 eV inside the conduction band. The energy of so spread an electron depends on the cell. At its one k-point, the perfect crystal's lowest empty level lies 0.51 eV above the conduction-band bottom, and the electron gains up to 0.15 eV by exchange with itself.", "In r²SCAN the crystal's bands meet or nearly do, so its step to the valence-band top is rough."]}, "run_times": {"this_property": ["Our DFT code, r²SCAN single point (32 atoms, 32 k-points): 19 s on 4 vCPUs (AMD EPYC).", "Our DFT code, HSE06 single point, 2 runs (32 atoms, 32 k-points): 2.8 to 3.0 min each on 16 vCPUs (AMD EPYC).", "Our DFT code, HSE06 single point with band energies (32 atoms, 32 k-points, bands at 3 k-points): 2.7 min on 32 vCPUs (AMD EPYC).", "Our DFT code, r²SCAN single point with band energies (32 atoms, 75 k-points, bands at 4 k-points): 11 s on 16 vCPUs (AMD EPYC).", "Our DFT code, r²SCAN DFPT permittivity and Born charges with their ground state (32 atoms, 3×3×3 k-mesh): 12 min on 16 vCPUs (AMD EPYC).", "Our DFT code, r²SCAN DFPT Γ-point phonons with their ground state (32 atoms, 3×3×3 k-mesh): 43 min on 16 vCPUs (AMD EPYC).", "pydefect, finite-size charge corrections, 11 runs: 2 to 3 s each on 4 vCPUs (AMD EPYC), summing to 23 s.", "Its runs, timed or not, include those on the perfect crystal, and the semilocal search for the defect's structures."]}}